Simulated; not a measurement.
{"formula": "PdAuF6", "space_group": "P-1", "property": "band gap", "method": {"name": "HSE06, without phonons or spin–orbit coupling", "program": "dft", "known_error": "We have no test on such magnets, and in our tests on 44 magnetic insulators of 3d metals HSE06 missed the measured gap by 0.7 eV on average."}, "notes": ["Whether the gap is direct is judged in the zone of the magnetic cell, which is twice as large as the crystal's primitive cell and folds its bands.", "Spin–orbit coupling, which is left out, may change this gap.", "The remaining notes are on the crystal's structure and ground state.", "r²SCAN can choose the wrong magnetic order, or give one to a crystal that really has none."], "caution": "The crystal's structure or ground state is in some doubt; see the notes after the results.", "structure": {"cell": {"a": 4.916, "b": 5.009, "c": 5.384, "alpha": 92.28, "beta": 109.15, "gamma": 116.63}, "sites": [["Pd", "1a", 0, 0, 0], ["Au", "1g", 0, 0.5, 0.5], ["F", "2i", 0.1441, 0.7547, 0.2236], ["F", "2i", 0.1897, 0.9282, 0.757], ["F", "2i", 0.4044, 0.3558, 0.2225]], "relaxed_in": "r²SCAN", "starting_structure": "a calculated one from the Open Quantum Materials Database"}, "values": {"band_gap_eV": 1.71, "gap_type": "indirect", "least_direct_gap_eV": 2.12, "band_gap_with_spin_orbit_eV": null, "sizes_of_the_largest_moments_within_atomic_spheres_μB": {"Au": 0.59}}, "ground_state": {"method": "r²SCAN", "program": "dft", "energy_above_hull_meV_per_atom": 53, "band_gap_eV": 0.55, "band_gap_with_spin_orbit_eV": 0.42, "magnetic_order": "antiferromagnetic", "kind_of_order_is_decided_in_this_method": false}, "notes_on_the_results": {"notes": ["HSE06 with spin–orbit coupling isn't set up here for magnets. The change that the coupling makes in r²SCAN would leave a gap of 1.58 eV, but what it does to this partly filled shell there needn't hold in HSE06.", "The remaining notes are on the crystal's structure and ground state.", "The crystal's relaxation began in space group R-3 with 8 atoms in the primitive cell, and didn't keep that symmetry.", "Against the structure on which the magnetic orders were first compared, the lowest one's relaxation strains the crystal by up to 9.4% and shifts atoms by up to 0.27 Å."]}, "run_times": {"this_property": ["HSE06 single point with band energies (16 atoms, 36 k-points, bands at 6 k-points, spin-polarised): 36 s on 16 vCPUs (AMD EPYC)."]}}